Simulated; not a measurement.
{"formula": "ZnBeSe2", "space_group": "I-42d", "property": "self-trapping of a carrier as a small polaron", "of": {"carrier": "hole"}, "method": {"name": "r²SCAN supercell at one k-point, searched from several distortions in PBEsol, with the carrier's self-interaction avoided by taking its energy from an orbital of the distorted, neutral cell and its forces from a run with a twentieth of it", "program": "VASP 6.6.1, with our DFT code for the permittivities", "known_error": "In 34 cases in oxides and halides, of which only three were free holes, it agreed with measurement on whether a carrier traps itself."}, "notes": ["The supercell has 48 atoms, and its images lie 10.1 Å apart. In that cell, at one mean-value k-point, away from Γ, VASP relaxed three starting distortions with PBEsol, in which none bound the hole, and then the likeliest of them with r²SCAN. In r²SCAN, at that k-point, the undistorted cell's highest filled orbital is 84% on Se and 12% on Zn, counting only what lies within spheres about the atoms.", "A starting distortion around a single atom was calculated for Se, and for no other element.", "The remaining notes are on the crystal's structure and ground state.", "The gap in r²SCAN is typically 20 to 30% too narrow, by our tests."], "structure": {"cell": {"a": 5.434, "c": 10.711}, "sites": [["Zn", "4a", 0, 0, 0], ["Be", "4b", 0, 0, 0.5], ["Se", "8d", 0.2815, 0.25, 0.125]], "relaxed_in": "r²SCAN", "starting_structure": "a calculated one, made by putting other elements into a structure from the Materials Project or the Crystallography Open Database and relaxing it with the learned potential PET-OMat"}, "values": {"trapping_energy_eV": 0.0}, "ground_state": {"method": "r²SCAN", "program": "our DFT code", "energy_above_hull_meV_per_atom": 10, "magnetic_order": "none"}, "notes_on_the_results": {"notes": ["No self-trapped hole was found. From the likeliest starting structure it spread too far to count as localised in both functionals, even when the forces that it exerts on the atoms were artificially increased. So the trapping energy is given as 0. A large polaron, wider than the cell, isn't ruled out."]}, "run_times": {"this_property": ["Our DFT code, r²SCAN single point (8 atoms, 75 k-points): 7 s on 4 vCPUs (AMD EPYC).", "Our DFT code, r²SCAN DFPT Γ-point phonons, permittivity and Born charges with their ground state (8 atoms, 75 k-points, further k-points of its own for the field's response): 17 s on 16 vCPUs (AMD EPYC)."]}}